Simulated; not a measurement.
{"formula": "K2TcBr6", "space_group": "Fm-3m", "property": "refractive index and optical absorption", "method": {"name": "r²SCAN+rVV10 by independent particles, moved to HSE06's gap, without excitons, local fields, phonons or spin–orbit coupling", "program": "dft", "known_error": "We have no test on magnets, and in our tests on 54 other crystals with direct gaps over 1.2 eV, it missed the refractive index measured below the gap by 3% on average."}, "notes": ["In a magnet one shift for all transitions is crude, and those within an ion's own shell, which colour many such crystals, are missing. Its magnetic order, with its orbitals, has less symmetry than the given structure, and so adds to any difference between polarisations. Domains, or warmth, would average that part out.", "The onsets share the error of HSE06's gap. In our one test on a magnet of a 4d or 5d metal HSE06's gap was about 2 eV wider than the measured one, and in 44 magnetic insulators of 3d metals it missed by 0.7 eV on average.", "The remaining notes are on the crystal's structure and ground state.", "Without a U, the gap in r²SCAN+rVV10 of a compound with moments on an open d shell can be several times too narrow.", "r²SCAN+rVV10 can choose the wrong magnetic order, or give one to a crystal that really has none."], "caution": "Some of these results are doubtful; see the notes after them.", "structure": {"cell": {"a": 10.281}, "sites": [["K", "8c", 0.25, 0.25, 0.25], ["Tc", "4a", 0, 0, 0], ["Br", "24e", 0.2444, 0, 0]], "relaxed_in": "r²SCAN+rVV10", "starting_structure": "a calculated one from the Materials Project"}, "values": {"refractive_index_at_long_wavelengths": 2.08, "electronic_permittivity": 4.32, "refractive_index_at_589_nm": 2.25, "abbe_number": null, "onset_of_direct_absorption_at_1_per_μm_eV": 2.84, "onset_above_band_gap_eV": 0.35, "onset_of_direct_absorption_at_10_per_μm_eV": 2.96, "direct_absorption_at_589_nm_per_μm": 0, "efficiency_of_an_ideal_solar_cell_0.5_μm_thick_by_direct_absorption_percent": 7.1}, "ground_state": {"method": "r²SCAN+rVV10", "program": "dft", "energy_above_hull_meV_per_atom": 6, "magnetic_order": "antiferromagnetic"}, "notes_on_the_results": {"notes": ["Every transition is moved up by 0.80 eV, which makes the least direct gap 2.50 eV, as in HSE06. That is also its band gap.", "The transition across r²SCAN+rVV10's least direct gap is forbidden or nearly so: its Kane energy 2|p|²/m is under 0.01 eV. The first transition at that point whose mean Kane energy is 1 eV or more lies 1.30 eV higher.", "Direct absorption that is under 1 per μm, but can still matter in a thick piece, begins at the least direct gap of 2.50 eV.", "Some polarisation reaches 1 per μm at 2.78 eV, and at 2.90 eV all of them do, a spread of 0.12 eV.", "Up to 10 eV, the mean ε₂, smoothed by 0.1 eV, has 6 peaks, of which the lowest in energy and the most prominent are 4.3 at 3.1 eV, 4.0 at 4.2 eV, 3.5 at 5.9 eV and 5.2 at 9.3 eV.", "The mean index rises by 0.2191 from 656 to 486 nm, for an Abbe number of 5.7, which doesn't count, since the crystal absorbs at or near those wavelengths.", "Sunlight (AM1.5G) offers 6.2 mA/cm² above the band gap of 2.50 eV, of which a film 500 nm thick on a mirror, with no reflection at its front, absorbs 3.6. With only the radiative loss of a perfect absorber with that gap, a film's efficiency would be 7.1%.", "The order of its spins splits polarisations that the given structure makes alike, so the spread of the onsets is unsure, and the birefringence may owe something to that order.", "The remaining notes are on the crystal's structure and ground state.", "The crystal lies 6 meV per atom above another structure of this formula, one built by analogy with a form of K₂TcI₆, in space group P2_1/c."]}, "run_times": {"this_property": ["HSE06 single point with band energies (18 atoms, 18 k-points, bands at 6 k-points, spin-polarised): 29 s on 16 vCPUs (AMD EPYC).", "r²SCAN+rVV10 single point with independent-particle optics (18 atoms, 108 k-points, 180 bands, k·p interpolation between the k-points, spin-polarised): 2.2 min on 16 vCPUs (Intel Xeon).", "r²SCAN+rVV10 single point with independent-particle optics (18 atoms, 108 k-points, 1 k-point for the optics, 44 empty bands, spin-polarised): 59 s on 16 vCPUs (Intel Xeon).", "Together these used 58 vCPU-minutes."]}}